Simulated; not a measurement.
{"formula": "Ba5Se4S", "space_group": "Immm", "property": "point defect", "of": {"defect": "Fe on Ba's site", "site": ["Ba", "4i", 0, 0, 0.4036]}, "method": {"name": "HSE06 supercell at one k-point, with the atoms held where r²SCAN+rVV10 left them after a search in PBEsol, and corrected for its size", "program": "VASP 6.6.1, with our DFT code for the band gap and the permittivities, and pydefect 0.10.1 for the correction", "known_error": "Twelve levels of V to Ni in five semiconductors, none an oxide or halide, lay 0.2 eV too near the valence band on average and up to 0.75."}, "notes": ["Charges from +4 to −2 were calculated, in a supercell of 50 atoms whose images lie 11.4 Å apart. There, at one mean-value k-point, away from Γ, VASP relaxed 47 defect structures with PBEsol, and then, with r²SCAN+rVV10, the best at each charge that the defect held. A relaxation stops, often at its first step in the second functional, once it is predicted to gain under 4 meV more in the first or 8 meV in the second, and that gain is counted. One that runs out of steps may have up to 50 meV left. The size correction (after Kumagai and Oba) uses a static permittivity of 12.1 to 12.5 by axis. Of three sites it is on the one that is lowest at a charge of 0, by 0.21 and 0.60 eV in PBEsol. Its other charges were started only there, and on another site its levels may differ.", "An electron that might trap itself beside it wasn't sought. Only the nearest neighbours are listed, so longer bonds may be left out.", "The remaining notes are on the crystal's structure and ground state.", "The gap in r²SCAN+rVV10 is typically 20 to 30% too narrow, by our tests."], "caution": "Some of these results are doubtful; see the notes after them.", "structure": {"cell": {"a": 4.64, "b": 6.57, "c": 23.216}, "sites": [["Ba", "2a", 0, 0, 0], ["Ba", "4i", 0, 0, 0.2007], ["Ba", "4i", 0, 0, 0.4036], ["Se", "4j", 0.5, 0, 0.0996], ["Se", "4j", 0.5, 0, 0.3016], ["S", "2d", 0.5, 0, 0.5]], "relaxed_in": "r²SCAN+rVV10", "starting_structure": "a calculated one from the Alexandria database"}, "values": {"host_band_gap_eV": 2.84, "stable_charges": [4, 1, 0, -1], "transition_levels": [{"charges": "+4/+1", "above_valence_band_eV": 0.19, "below_conduction_band_eV": 2.65}, {"charges": "+1/0", "above_valence_band_eV": 0.53, "below_conduction_band_eV": 2.31}, {"charges": "0/-1", "above_valence_band_eV": 2.75, "below_conduction_band_eV": 0.09}]}, "ground_state": {"method": "r²SCAN+rVV10", "program": "our DFT code", "energy_above_hull_meV_per_atom": 4, "magnetic_order": "none"}, "notes_on_the_results": {"notes": ["VASP then ran HSE06 on six of the defect's structures and on the perfect cell, with the atoms held. Those are the states that were stable in r²SCAN or might become so, with any other spin that lay lowest in PBEsol but that neither of the two could hold, and the hybrid hasn't tested any other charge. The valence-band top is the perfect cell's highest level, moved by r²SCAN's step from its k-point to the true top, and the gap of 2.8 eV is HSE06's by our DFT code.", "As the Fermi level rises through the gap, the defect's charge goes from +4 to +1, then 0, then −1. (+4/+1) lies 0.19 eV above the valence-band top and 2.65 eV below the conduction-band bottom. It takes more than one electron at once (negative U), and there the charge +3 lies 0.11 eV higher and +2 lies 0.43 eV higher. (+1/0) lies 0.53 eV above the valence-band top and 2.31 eV below the conduction-band bottom. (0/−1) lies 2.75 eV above the valence-band top and 0.09 eV below the conduction-band bottom.", "Counting from the valence-band top, the study from r²SCAN+rVV10's energies, in the same gap, has (+4/+1) at 0.14 eV; (+1/0) at 0.90 eV; (0/−1) at 2.52 eV.", "At a charge of 0, with four unpaired electrons and 96% of the atoms' spin on one Fe, it has 1 S at 2.28 Å and 2 Se at 2.44 Å, where Ba had 2 S at 3.22 Å and 4 Se at 3.29 to 3.31 Å (of which 2 Se are now 4.33 to 4.44 Å away and 1 S is now 4.44 Å away), and lies 1.4 Å off the site. At a charge of −1, with three unpaired electrons and 99% of the atoms' spin on one Fe, it has 1 S at 2.33 Å and 2 Se at 2.53 Å, where Ba had 2 S at 3.22 Å and 4 Se at 3.29 to 3.31 Å (of which 2 Se are now 4.41 to 4.57 Å away and 1 S is now 4.49 Å away), and lies 1.5 Å off the site. At a charge of +1, with five unpaired electrons and 88% of the atoms' spin on one Fe, it has 4 Se at 2.47 Å, where Ba had 2 S at 3.22 Å and 4 Se at 3.29 to 3.31 Å (of which 2 S are now 4.23 Å away), and lies 1.0 Å off the site, and 2 Se atoms have moved 1.0 Å towards the defect's site. At a charge of +4, with four unpaired electrons and 81% of the atoms' spin on one Fe, it has 4 Se at 2.39 to 2.45 Å, where Ba had 2 S at 3.22 Å and 4 Se at 3.29 to 3.31 Å (of which 2 S are now 3.73 to 4.09 Å away), and lies 1.2 Å off the site, and one Se atom has moved 2.9 Å towards the defect's site, and one S and one Se have formed a bond of 2.29 Å.", "At a charge of +3, HSE06 leaves a force of 1.4 eV/Å, net of any in the perfect cell, on an atom of a localised state that misses being stable by 0.11 eV, so that state might gain up to some tenths of an eV by relaxing.", "Where Fe has a partly filled d or f shell, its levels are less sure, since its structures and spins come from semilocal functionals, and a hybrid too can misplace such a shell. That near the valence-band top, and at so high a charge, (+4/+1) may not lie in the gap at all, given the error of the correction for the cell's size.", "The level (0/−1) lies so near the conduction-band bottom that the charge −1 may not be stable. HSE06 often makes so wide a gap too narrow, by a few tenths of an eV or, in the widest, by over 2 eV, so levels may lie further from one edge or both than is given, and one just inside the true gap may be missed."]}, "run_times": {"this_property": ["Our DFT code, r²SCAN single point, 2 runs (10 atoms): 9 s (25 k-points) and 16 s (120 k-points) on 4 vCPUs (AMD EPYC).", "Our DFT code, r²SCAN single point with band energies, 2 runs (10 atoms, 25 k-points): 10 s (bands at 13 k-points) and 20 s (bands at 59 k-points) on 4 vCPUs (AMD EPYC).", "Our DFT code, HSE06 single point with band energies (10 atoms, 25 k-points, bands at 4 k-points): 1.9 min on 16 vCPUs (Intel Xeon).", "Our DFT code, r²SCAN single point with band energies (10 atoms, 64 k-points, bands at 4 k-points): 31 s on 4 vCPUs (Intel Xeon).", "Our DFT code, r²SCAN DFPT Γ-point phonons, permittivity and Born charges with their ground state (10 atoms, 40 k-points, further k-points of its own for the field's response): 61 s on 16 vCPUs (Intel Xeon).", "pydefect, finite-size charge corrections, 51 runs: 2 to 3 s each on 4 vCPUs (AMD EPYC), summing to 1.8 min.", "Its runs, timed or not, include those on the perfect crystal, and the semilocal search for the defect's structures."]}}